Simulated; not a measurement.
{"formula": "Sc2Nb3Ge3", "space_group": "Amm2", "property": "optical response and colour of a metal", "method": {"name": "r²SCAN", "program": "dft", "known_error": "In our tests on 21 metals, its reflectance near 633 nm missed the measured one by 4 percentage points in the median, but by 19 to 28 in copper, TiN and AuAl₂, and in an earlier test by 38 in VN."}, "notes": ["The spectrum is that of independent particles, without local fields or spin–orbit coupling. The free electrons' damping isn't calculated, but taken as 0.1 eV. The transitions between bands are smeared by 0.1 eV, and their lifetimes, which would smooth peaks and dips, are left out.", "A reflectance is a flat surface's at normal incidence, and the colour is that of its mirror reflection in daylight. They and ε are means over polarisations. The film is free-standing and has that mean ε, and the sunlight is AM1.5G. The sphere is far smaller than the wavelength, and a value for a range is a mean over photon energy.", "The lowest plasmon is taken as the first energy at which ε₁ rises through zero with an ε₂ under 2, or under 5 if that zero is sharp. The strongest peak of energy loss can lie far higher. Over 8 eV ε₁ often grazes zero, so the plasmon can be many eV wide, and another zero could have counted. Its energy hasn't been tested against measurement."], "values": {"unscreened_plasma_energy_of_free_electrons_eV": 2.02, "least_unscreened_plasma_energy_over_polarisations_eV": 1.42, "polarisation_of_plasmon_and_onset": "along a", "lowest_plasmon_eV": 18.41, "interband_onset_eV": null, "reflectance_percent": {"450 nm": 46, "550 nm": 52, "633 nm": 52, "650 nm": 52}, "permittivity_at_633_nm": {"ε1": 4.4, "ε2": 21}, "interband_ε2": {"0.5 eV": 45, "0.75 eV": 32, "1 eV": 37, "1.25 eV": 31, "1.5 eV": 26, "2 eV": 21, "3 eV": 13, "5 eV": 11}, "colour_CIELAB": {"L*": 77, "a*": -1, "b*": 5, "C*": 5}, "sunlight_absorbed_by_an_opaque_piece_percent": 46, "daylight_through_a_10_nm_film_percent": 23, "width_of_hyperbolic_range_eV": 0.0, "absorption_of_a_small_sphere_in_water_um2_per_um3": {"400 to 700 nm": 14, "700 to 1350 nm": 4.6}, "mean_interband_ε2_from_800_to_2500_nm": 33}, "structure": {"cell": {"a": 5.413, "b": 13.654, "c": 7.782}, "sites": [["Sc", "2a", 0, 0, 0.0026], ["Sc", "2b", 0.5, 0, 0.5], ["Sc", "4d", 0, 0.1269, 0.3752], ["Nb", "4e", 0.5, 0.134, 0.1131], ["Nb", "8f", 0.25, 0.167, 0.7484], ["Ge", "2a", 0, 0, 0.6405], ["Ge", "2b", 0.5, 0, 0.8625], ["Ge", "4d", 0, 0.1949, 0.0528], ["Ge", "4e", 0.5, 0.1928, 0.4401]], "relaxed_in": "r²SCAN", "starting_structure": "a calculated one from the Materials Project"}, "ground_state": {"method": "r²SCAN", "program": "dft", "energy_above_hull_meV_per_atom": 17, "magnetic_order": "none"}, "notes_on_the_results": {"notes": ["The free electrons' plasma energy is 2.02 eV (2.7 along a, 1.4 along b and 1.7 along c). The plasmon is given for light polarised along a, where the crystal conducts best. That polarisation's ε₁ first rises through zero at 0.67 eV, but with an ε₂ of 37 that is too damped to count as a plasmon. The lowest zero that is sharp, or has little loss, is the plasmon at 18.41 eV.", "For light polarised along a, the ε₂ of the transitions between bands is already over 1 at 0.3 eV, the lowest energy that is looked at, so no onset is given. A clear window, in which it stays under 1 just above the plasmon, is looked for only where the plasmon lies under 5 eV.", "At 633 nm, depending on the polarisation, it reflects 53% along a, 51% along b and 51% along c, a contrast of 3 points by the unrounded values.", "The absorption of a small sphere of it in water has no strong, clear peak between 0.5 and 5 eV, but rises to 41 μm² per μm³ by 5 eV. The sphere's plasmon needs ε₁ near −3.5 and a small ε₂.", "From 4.74 eV to 5.66 eV, ε₁ is negative for one polarisation and positive for another, and that is the widest of several such stretches. But to count as hyperbolic it has to be larger in size than ε₂ in both, and no such range is 0.05 eV wide. Within that stretch it comes nearest at 5.08 eV, where ε is −1.6 + 12i along a, 1.9 + 11i along b and 0.84 + 11i along c."]}, "run_times": {"this_property": ["r²SCAN single point with independent-particle optics (16 atoms, 252 k-points, 126-point k-mesh for the optics, 239 bands, k·p interpolation between the k-points): 63 s on 16 vCPUs (AMD EPYC)."]}}